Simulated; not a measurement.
{"formula": "Mg2SnGeN4", "space_group": "Pmn2_1", "property": "point defect", "of": {"defect": "Ge on Sn's site"}, "method": {"name": "DD-RSH-CAM supercell at one k-point, with the atoms held where r²SCAN left them after a search in PBEsol, and corrected for its size", "program": "VASP 6.6.1, with our DFT code for the band gap and the permittivities, and pydefect 0.10.1 for the correction", "known_error": "This sort of defect wasn't checked systematically, but donors' levels deeper than 0.1 eV were 0.4 eV from measured ones on average, and anion vacancies' 0.2 eV."}, "notes": ["Charges from +2 to −2 were calculated, in a supercell of 64 atoms whose images lie 10.3 Å apart. There, at one mean-value k-point, away from Γ, VASP relaxed 17 defect structures with PBEsol, and then, with r²SCAN, the best at each charge that the defect held. A relaxation stops, often at its first step in the second functional, once it is predicted to gain under 4 meV more in the first or 8 meV in the second, and that gain is counted. One that runs out of steps may have up to 50 meV left. The size correction (after Kumagai and Oba) uses a static permittivity of 7.9 to 9.9 by axis.", "An electron that might trap itself beside it wasn't sought. Only the nearest neighbours are listed, so longer bonds may be left out.", "The remaining notes are on the crystal's structure and ground state.", "The gap in r²SCAN is typically 20 to 30% too narrow, by our tests."], "caution": "Some of these results are doubtful; see the notes after them.", "structure": {"cell": {"a": 6.532, "b": 5.856, "c": 5.329}, "sites": [["Mg", "4b", 0.249, 0.1658, 0], ["Sn", "2a", 0, 0.3462, 0.4962], ["Ge", "2a", 0, 0.6665, 0.9935], ["N", "2a", 0, 0.364, 0.1066], ["N", "2a", 0, 0.6693, 0.6445], ["N", "4b", 0.2337, 0.824, 0.1063]], "relaxed_in": "r²SCAN", "starting_structure": "a calculated one from the Alexandria database"}, "values": {"host_band_gap_eV": 3.29, "stable_charges": null, "transition_levels": [{"charges": "+1/0", "above_valence_band_eV": null, "below_conduction_band_eV": null}]}, "ground_state": {"method": "r²SCAN", "program": "our DFT code", "energy_above_hull_meV_per_atom": 19, "magnetic_order": "none"}, "notes_on_the_results": {"notes": ["VASP then ran DD-RSH-CAM on two of the defect's structures and on the perfect cell, with the atoms held. Those are the states that were stable in r²SCAN or might become so, and the hybrid hasn't tested any other charge. The valence-band top is the perfect cell's highest level, moved by r²SCAN's step from its k-point to the true top, and the gap of 3.3 eV is DD-RSH-CAM's by our DFT code. These values leave out spin–orbit coupling, which hardly changes the ground state's gap. DD-RSH-CAM's share of exact exchange falls from 100% at short range to 20% at long range, which is the inverse of the crystal's electronic permittivity, and is half way between at 0.4 Å.", "The study in r²SCAN has these doubts. A hole traps itself beside it by 0.28 eV, and in the perfect crystal by perhaps 0.19 eV, so the defect hardly binds it, and the energy and levels at a charge of +1 aren't counted. The hybrid ran only on its structures, so a level beside a charge of +1 isn't settled here either.", "As the Fermi level rises through the gap, the defect's charge seems to go from +1 to 0. (+1/0) isn't settled, and came out 0.60 eV above the valence-band top and 2.69 eV below the conduction-band bottom. No negative state was found to be stable in the gap.", "Counting from the valence-band top, the study from r²SCAN's energies, in HSE06's gap of 2.7 eV, has (+1/0) at 0.28 eV. That puts (+1/0) 2.45 eV below HSE06's conduction-band bottom. That study's energy at a charge of +1 isn't plain r²SCAN's, whose self-interaction tends to spread a carrier. The trapped hole's energy is taken from its orbital, as calculated in the same structure without that carrier. Not all of that study's levels are settled.", "At a charge of 0, it has 4 N at 1.89 to 1.93 Å, where Sn had 4 N at 2.05 to 2.09 Å. At a charge of +1, with one unpaired electron and 63% of the atoms' spin on one N, it has 4 N at 1.87 to 1.96 Å, where Sn had 4 N at 2.05 to 2.09 Å."]}, "run_times": {"this_property": ["Our DFT code, r²SCAN DFPT permittivity and Born charges with their ground state (16 atoms, 72 k-points, further k-points of its own for the field's response): 41 s on 16 vCPUs (AMD EPYC).", "Our DFT code, RPA@r²SCAN dielectric matrix at one q-point with its ground state (16 atoms, 2 k-points, 850 empty bands, 150 eV screening cutoff): 17 s on 16 vCPUs (AMD EPYC).", "Our DFT code, DD-RSH-CAM single point (16 atoms, 54 k-points): 54 s on 16 vCPUs (Intel Xeon Platinum 8375C).", "Our DFT code, DD-RSH-CAM's screened stand-in single point with band energies (16 atoms, 54 k-points, bands at 2 k-points): 91 s on 16 vCPUs (AMD EPYC).", "Our DFT code, r²SCAN single point (16 atoms, 48 k-points): 11 s on 4 vCPUs (AMD EPYC).", "Our DFT code, HSE06 single point with band energies (16 atoms, 54 k-points, bands at 2 k-points): 1.7 min on 16 vCPUs (AMD EPYC).", "Our DFT code, r²SCAN single point with band energies (16 atoms, 108 k-points, bands at 4 k-points): 14 s on 4 vCPUs (AMD EPYC).", "Our DFT code, r²SCAN DFPT Γ-point phonons, permittivity and Born charges with their ground state (16 atoms, 72 k-points, further k-points of its own for the field's response): 74 s on 16 vCPUs (AMD EPYC).", "pydefect, finite-size charge corrections, 19 runs: 2 to 3 s each on 4 vCPUs (Intel Xeon), summing to 41 s.", "Its runs, timed or not, include those on the perfect crystal, and the semilocal search for the defect's structures."]}}